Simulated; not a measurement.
{"material": "amorphous SiO₂/largely crystalline HfO₂ with an oxide layer of 75% Sr and 25% Zr", "family": "dipole layers between amorphous silica and largely crystalline hafnia", "design": {"dopant": "Sr", "codopant": "Zr", "share": 25}, "added_cations_1e14_per_cm2": {"Sr": 5.44, "Zr": 1.81}, "method": "Learned potentials made this structure. NEP89 quenched the two films, and PET-MAD relaxed them, and then, with every mass set to 25 u, melted the middle of the stack at 5000 K, held it at 3200 K for 4.5 ps, cooled it to 1400 K in 9 ps and then to 100 K, and relaxed it. r²SCAN at 500 eV (PAW, Γ point, dipole correction) then relaxed it for up to 12 steps, towards 0.12 eV/Å. Atoms tagged 0 stayed where the potentials put them, and those tagged 2 moved as one body. The undoped stacks' and crystalline oxides' values were calculated beforehand in the DFT code, with the same PAW files. A threshold shift is the vacuum step of a blank, which is the same stack with a layer of HfO₂, less this stack's.", "check_against_measurements": "This method missed its check: for six elements, differences between mean shifts were 0.32 V off, where 0.25 was allowed and predicting no change gives 0.44. That supports a large change's direction, and not its size. The other quantities are unchecked. Measured with Sr alone, in other stacks: the most negative of five caps of unknown dose (Kirsch et al., Applied Physics Letters, 2008), whose shifts were 0.25 to 0.6 V in size (Sivasubramani et al., VLSI Symposium 2007). No measured shift was compared for Zr.", "limits": "There is no silicon channel, gate metal or fixed charge, and the layer was put at the interface by hand. The potentials have no explicit long-range electrostatics. PET-MAD's energies favour large dipoles more than r²SCAN's do, so it probably exaggerates differences between layers. The slab's free faces can set its gap. The melt's height is fixed by an assumed volume for each oxide, which the added thickness mostly repeats.", "note": "This is one small glass. Its step scatters from glass to glass by 0.6 to 1.2 V, depending on the layer, so only the mean of many is a prediction. A state's shares are as the DFT code divides it among the atoms, and another division would give other shares.", "zero_of_the_shifts": "The blank only adds HfO₂ to HfO₂, which should shift nothing, yet its vacuum step lies 0.26 ± 0.05 V from that of the stack with no layer, for an unknown cause. So the zero of these shifts is unsure by about that much, and those from the blank were mostly more negative than the measured ones.", "threshold_shift_of_all_cells_V": {"mean": -1.057, "standard_error": 0.075, "cells": 128, "mean_from_the_stack_with_no_layer": -0.793}, "r2SCAN": {"vacuum_step_hafnia_less_silica_eV": -0.582, "slab_gap_eV": 3.482, "highest_filled_state_shares": {"Si": 0.03, "O": 0.95, "Hf": 0.0, "Sr": 0.02, "Zr": 0.0}, "lowest_empty_state_shares": {"Si": 0.0, "O": 0.41, "Hf": 0.57, "Sr": 0.01, "Zr": 0.0}, "threshold_shift_V": -1.251, "largest_force_left_eV_per_angstrom": 0.068, "dopants": {"Sr": {"effective_coordination_number": 4.91, "oxygen_bond_angstrom": 2.517, "share_of_its_oxygens_on_Si": 0.79, "share_of_its_oxygens_on_Hf": 0.33}, "Zr": {"effective_coordination_number": 6.12, "oxygen_bond_angstrom": 2.121, "share_of_its_oxygens_on_Si": 0.4, "share_of_its_oxygens_on_Hf": 0.6}}, "Si_O_Si_bridges": 40, "oxygens_on_one_Si": 16, "O_O_bonds": 0}, "structure_from_the_learned_potentials": {"cell_angstrom": [10.5, 10.5, 29.0], "elements": "Si O O O O Si O Si O O O O O O O O Si O O O O Si Si O Si Si Si Si O O O O O O O O O Si O O O Si Si O O O Si O Si Si Si Si O O Si O O O O O O O Si Si O O Si Si O Si O O Hf O O O Hf O O Hf O Hf Hf Hf O O O Hf Hf Hf O O O O O O O O O O O Hf O Hf Hf O O O Hf Hf O Hf O Hf O O O O O Hf Hf O O O O O Hf O O O O Hf Hf O Hf O O O O O O O Hf Hf O Sr Zr O O Sr Sr Sr O O O O Sr O Sr O Zr O", "tags": "111110011001101000000000011101110111111111001001100110110110101100000001212111111121211212121212122122221121111111212222212221112212211122221222111111111111111111", "positions_angstrom": [[1.479, 9.399, 11.28], [9.362, 2.163, 15.225], [9.719, 7.711, 15.256], [1.892, 5.163, 12.066], [4.133, 0.29, 10.259], [8.188, 0.898, 6.735], [1.486, 5.811, 5.086], [3.414, 0.982, 11.581], [10.193, 6.8, 11.459], [5.612, 6.841, 7.083], [10.018, 4.666, 8.345], [8.453, 3.531, 9.854], [2.046, 7.855, 11.236], [2.063, 1.444, 7.706], [8.663, 8.877, 10.396], [3.98, 1.221, 5.758], [5.26, 0.381, 6.328], [0.76, 6.857, 7.401], [5.217, 0.581, 7.929], [10.128, 4.132, 5.839], [8.543, 2.496, 7.062], [6.962, 6.324, 7.881], [1.515, 7.2, 5.995], [6.756, 0.891, 5.923], [4.861, 9.972, 9.037], [1.272, 6.394, 11.152], [9.605, 2.52, 10.398], [8.315, 8.327, 14.669], [9.312, 0.175, 5.761], [2.736, 2.436, 11.329], [7.33, 5.061, 11.758], [1.508, 5.825, 9.665], [3.102, 7.544, 6.209], [2.352, 10.402, 12.201], [5.906, 0.405, 14.832], [5.206, 8.839, 13.092], [6.287, 9.497, 9.7], [1.65, 3.483, 12.046], [1.469, 10.186, 9.855], [10.363, 1.676, 9.21], [6.622, 5.495, 9.239], [5.452, 3.625, 14.822], [1.259, 4.335, 5.8], [4.125, 8.691, 8.344], [0.053, 9.319, 12.038], [7.865, 5.227, 7.016], [2.407, 1.551, 6.076], [1.624, 6.647, 15.001], [0.108, 6.367, 15.431], [0.943, 5.465, 8.223], [9.067, 4.085, 7.094], [7.764, 9.127, 9.058], [5.981, 3.106, 10.482], [0.387, 9.993, 7.625], [9.391, 8.228, 11.718], [8.931, 1.651, 11.56], [1.448, 0.438, 5.38], [8.394, 9.875, 15.114], [4.553, 0.94, 12.748], [7.754, 7.709, 8.314], [0.27, 3.425, 11.159], [8.077, 10.421, 8.08], [7.024, 4.292, 10.353], [4.815, 10.16, 13.84], [0.643, 8.482, 5.443], [5.111, 9.277, 6.004], [0.287, 9.986, 6.002], [4.492, 8.036, 6.887], [2.027, 2.975, 5.342], [0.948, 0.635, 8.626], [1.867, 4.512, 7.303], [4.484, 2.589, 15.76], [8.485, 9.714, 22.375], [0.906, 10.232, 19.839], [4.604, 9.707, 23.862], [3.418, 2.519, 20.294], [9.186, 6.422, 18.503], [9.577, 4.156, 18.512], [0.884, 3.403, 16.703], [4.525, 0.756, 16.475], [5.87, 5.147, 18.596], [4.33, 8.075, 19.568], [0.651, 0.953, 23.472], [6.268, 6.437, 16.901], [7.37, 0.965, 22.092], [3.048, 4.41, 18.252], [6.029, 9.502, 19.632], [5.902, 0.96, 23.486], [7.558, 3.925, 19.037], [3.242, 6.198, 22.381], [9.08, 0.525, 17.87], [1.796, 9.7, 23.9], [7.544, 7.666, 17.949], [4.605, 6.202, 23.863], [2.45, 0.419, 17.162], [1.797, 6.198, 23.9], [2.431, 8.16, 18.9], [7.05, 6.214, 23.914], [1.8, 2.699, 23.899], [6.905, 2.919, 14.602], [4.655, 4.458, 21.898], [0.653, 7.951, 23.477], [4.651, 0.955, 21.9], [0.652, 4.45, 23.476], [9.786, 1.082, 19.692], [8.019, 5.371, 17.109], [4.608, 2.71, 23.855], [3.769, 6.234, 20.283], [2.423, 0.93, 19.16], [0.783, 8.122, 19.993], [6.464, 0.206, 17.283], [5.422, 0.908, 20.05], [7.702, 2.788, 17.281], [1.11, 4.295, 18.563], [9.898, 0.965, 21.888], [0.945, 2.341, 19.277], [9.902, 7.959, 21.893], [4.655, 7.95, 21.903], [9.855, 9.714, 23.846], [5.901, 4.46, 23.488], [8.488, 6.214, 22.381], [3.597, 9.977, 20.265], [7.373, 7.962, 22.095], [7.051, 2.711, 23.908], [7.047, 9.711, 23.905], [0.586, 6.13, 19.595], [4.404, 4.341, 19.698], [8.534, 10.028, 20.276], [2.124, 0.95, 22.084], [9.856, 6.208, 23.854], [9.817, 8.34, 18.728], [8.486, 2.714, 22.377], [3.241, 9.701, 22.383], [8.194, 5.77, 20.066], [7.784, 9.54, 18.48], [4.75, 7.667, 17.624], [9.899, 4.462, 21.892], [2.128, 7.949, 22.091], [7.372, 4.467, 22.097], [2.124, 4.45, 22.086], [8.535, 2.549, 20.261], [9.858, 2.71, 23.848], [5.904, 7.958, 23.49], [3.24, 2.702, 22.378], [8.38, 8.12, 12.987], [2.667, 4.464, 15.15], [9.374, 3.833, 16.439], [5.993, 2.856, 19.851], [9.826, 5.089, 14.782], [8.858, 3.679, 13.087], [1.057, 1.25, 15.195], [6.642, 1.099, 11.34], [1.434, 3.015, 13.558], [3.591, 10.089, 14.972], [4.384, 1.179, 18.432], [0.195, 5.961, 17.031], [2.574, 8.301, 16.505], [4.601, 4.169, 13.587], [5.82, 6.445, 13.035], [5.507, 5.036, 15.706], [7.667, 1.183, 15.842], [7.033, 7.443, 15.157]]}, "structure_after_r2SCAN": {"cell_angstrom": [10.5, 10.5, 29.0], "elements": "Si O O O O Si O Si O O O O O O O O Si O O O O Si Si O Si Si Si Si O O O O O O O O O Si O O O Si Si O O O Si O Si Si Si Si O O Si O O O O O O O Si Si O O Si Si O Si O O Hf O O O Hf O O Hf O Hf Hf Hf O O O Hf Hf Hf O O O O O O O O O O O Hf O Hf Hf O O O Hf Hf O Hf O Hf O O O O O Hf Hf O O O O O Hf O O O O Hf Hf O Hf O O O O O O O Hf Hf O Sr Zr O O Sr Sr Sr O O O O Sr O Sr O Zr O", "tags": "111110011001101000000000011101110111111111001001100110110110101100000001212111111121211212121212122122221121111111212222212221112212211122221222111111111111111111", "positions_angstrom": [[1.622, 9.482, 11.254], [9.538, 2.689, 15.025], [9.922, 8.207, 15.071], [1.94, 5.238, 12.01], [4.196, 0.33, 10.244], [8.188, 0.898, 6.735], [1.486, 5.811, 5.086], [3.487, 1.124, 11.503], [10.282, 6.926, 11.409], [5.612, 6.841, 7.083], [10.018, 4.666, 8.345], [8.454, 3.567, 9.87], [2.168, 7.929, 11.194], [2.063, 1.444, 7.706], [8.759, 8.968, 10.306], [3.98, 1.221, 5.758], [5.26, 0.381, 6.328], [0.76, 6.857, 7.401], [5.217, 0.581, 7.929], [10.128, 4.132, 5.839], [8.543, 2.496, 7.062], [6.962, 6.324, 7.881], [1.515, 7.2, 5.995], [6.756, 0.891, 5.923], [4.861, 9.972, 9.037], [1.356, 6.493, 11.11], [9.634, 2.568, 10.383], [8.502, 8.816, 14.514], [9.312, 0.175, 5.761], [2.763, 2.527, 11.122], [7.391, 5.282, 11.652], [1.542, 5.879, 9.634], [3.102, 7.544, 6.209], [2.482, 10.505, 12.156], [6.095, 0.89, 14.677], [5.539, 9.334, 12.908], [6.294, 9.472, 9.682], [1.71, 3.55, 11.892], [1.572, 10.216, 9.807], [10.348, 1.661, 9.208], [6.572, 5.47, 9.192], [5.622, 4.129, 14.658], [1.259, 4.335, 5.8], [4.125, 8.691, 8.344], [0.177, 9.441, 11.957], [7.865, 5.227, 7.016], [2.407, 1.551, 6.076], [1.84, 7.15, 14.623], [0.354, 6.876, 15.148], [0.943, 5.465, 8.223], [9.067, 4.085, 7.094], [7.77, 9.133, 9.036], [6.029, 3.147, 10.594], [0.387, 9.993, 7.625], [9.51, 8.376, 11.629], [9.027, 1.754, 11.609], [1.448, 0.438, 5.38], [8.605, 10.388, 14.863], [4.592, 1.28, 12.672], [7.754, 7.709, 8.314], [0.327, 3.529, 11.023], [8.077, 10.421, 8.08], [7.02, 4.358, 10.368], [5.019, 10.551, 13.755], [0.643, 8.482, 5.443], [5.111, 9.277, 6.004], [0.287, 9.986, 6.002], [4.492, 8.036, 6.887], [2.027, 2.975, 5.342], [0.948, 0.635, 8.626], [1.867, 4.512, 7.303], [4.655, 3.1, 15.578], [8.824, 10.293, 22.143], [1.209, 10.781, 19.653], [4.943, 10.286, 23.629], [3.697, 3.112, 20.071], [9.505, 6.978, 18.244], [9.872, 4.733, 18.276], [1.121, 3.889, 16.478], [4.724, 1.266, 16.313], [6.187, 5.677, 18.386], [4.651, 8.635, 19.373], [0.989, 1.532, 23.24], [6.536, 6.945, 16.728], [7.709, 1.544, 21.859], [3.341, 4.998, 18.028], [6.347, 10.034, 19.414], [6.241, 1.539, 23.253], [7.87, 4.476, 18.859], [3.581, 6.777, 22.148], [9.405, 1.054, 17.616], [2.134, 10.279, 23.667], [7.841, 8.203, 17.729], [4.943, 6.781, 23.63], [2.717, 0.92, 17.017], [2.136, 6.777, 23.667], [2.752, 8.731, 18.738], [7.388, 6.793, 23.681], [2.138, 3.278, 23.666], [7.061, 3.386, 14.442], [4.993, 5.037, 21.665], [0.991, 8.53, 23.244], [4.989, 1.534, 21.668], [0.99, 5.03, 23.243], [10.101, 1.623, 19.458], [8.331, 5.933, 16.847], [4.946, 3.289, 23.622], [4.104, 6.79, 20.059], [2.728, 1.491, 18.994], [1.076, 8.668, 19.78], [6.728, 0.774, 17.132], [5.752, 1.45, 19.806], [7.974, 3.341, 17.1], [1.407, 4.826, 18.298], [10.236, 1.544, 21.656], [1.233, 2.885, 19.042], [10.241, 8.538, 21.66], [4.994, 8.529, 21.671], [10.194, 10.293, 23.614], [6.24, 5.039, 23.255], [8.826, 6.793, 22.148], [3.94, 10.566, 20.042], [7.711, 8.541, 21.863], [7.389, 3.29, 23.675], [7.386, 10.291, 23.672], [0.899, 6.689, 19.325], [4.7, 4.896, 19.473], [8.837, 10.587, 20.038], [2.462, 1.529, 21.852], [10.195, 6.788, 23.622], [10.137, 8.898, 18.477], [8.824, 3.294, 22.144], [3.579, 10.28, 22.15], [8.518, 6.356, 19.823], [8.096, 10.07, 18.252], [5.04, 8.189, 17.44], [10.238, 5.041, 21.659], [2.467, 8.528, 21.858], [7.711, 5.046, 21.864], [2.463, 5.029, 21.853], [8.868, 3.1, 20.029], [10.197, 3.289, 23.616], [6.242, 8.537, 23.257], [3.579, 3.281, 22.145], [8.481, 8.394, 12.872], [2.704, 4.827, 14.695], [9.621, 4.361, 16.228], [6.301, 3.404, 19.656], [10.086, 5.571, 14.524], [9.001, 4.033, 12.92], [1.066, 1.517, 15.224], [6.767, 1.088, 11.369], [1.564, 3.077, 13.404], [3.858, 10.388, 14.908], [4.667, 1.786, 18.227], [0.539, 6.499, 16.749], [2.842, 8.62, 16.355], [4.77, 4.663, 13.415], [6.07, 6.867, 12.956], [5.804, 5.561, 15.476], [7.857, 1.729, 15.652], [7.21, 7.989, 15.03]]}, "run_times": ["melt and quench of 2 cells with the learned potential PET-MAD, 64 runs (162 atoms): 3,407 to 6,170 s each on 4 vCPUs (AMD EPYC).", "r²SCAN relaxation, 128 runs (162 atoms): 111 to 1,262 s each on 16 vCPUs (AMD EPYC, Intel Xeon).", "HSE06 single point, 4 runs (162 atoms): 439 to 702 s each on 16 vCPUs (AMD EPYC)."]}